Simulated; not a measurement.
{"formula": "Nb6CrRu5", "space_group": "Cmmm", "property": "orbital make-up of the electronic states", "method": {"name": "r²SCAN, with Löwdin's projections of the states", "program": "our DFT code", "known_error": "In our tests on 61 crystals, our DFT code and VASP agreed within 0.05 eV on a centre and 1 point on a share nine times in ten, but another choice of orbitals often changes a share by 10 to 60% of itself, and typically moves a centre by 0.1 eV, or by 0.3 for an early metal's d and 0.7 for a metal's p."}, "notes": ["Our DFT code projects the states on free atoms' orbitals, made orthogonal by Löwdin's method, and our own script averages over energy, so counts and shares are approximate.", "A shell's centre is the mean energy of the middle 80% of its filled states, over all its element's atoms, and its marks are the means around their 10% and 90% points. Its count includes its share of the bonds, so a formally empty shell has one too.", "Energies are from the Fermi level, and states are counted down to −12 eV, or −17 for Nb 4d and Cr 3d. A shell may have gaps between its marks, so its centre is a mean and needn't be a level. Weight in a distant band can pull a mark far out, and the centre too.", "Densities of states are of both spins, and are converged to about 5%, except beside narrow peaks and in dips. Those at the Fermi level are averaged over about 0.1 eV, so beside a steep edge they take in its tail.", "The rest of the states lies in shells that aren't named, such as most elements' outer s, or in no orbital, as between the atoms. Most metals' empty p shells aren't projected on, so their neighbours' counts and shares take in part of that weight.", "The remaining notes are on the crystal's structure and ground state.", "r²SCAN puts the magnetic metals Cr, Fe and Co too low in energy beside many of their compounds, so one that has been made can seem unstable, most of all where that element is among its competing phases."], "values": {"filled_shells": {"Nb 4d": {"electrons_per_atom": 4.1, "centre_eV": -3.33, "lower_mark_eV": -5.3, "upper_mark_eV": -0.9}, "Cr 3d": {"electrons_per_atom": 5.2, "centre_eV": -2.07, "lower_mark_eV": -4.1, "upper_mark_eV": -1.0}, "Ru 4d": {"electrons_per_atom": 7.2, "centre_eV": -3.54, "lower_mark_eV": -5.1, "upper_mark_eV": -1.6}}, "states_at_the_fermi_level_per_eV_per_atom": 1.02, "mean_states_per_eV_per_atom_in_ranges_from_the_fermi_level": {"−1.5 to 0 eV": 0.51, "−0.3 to 0 eV": 0.64, "0 to 0.3 eV": 1.34, "0 to 1.5 eV": 1.51}, "shares_at_the_fermi_level_percent": {"Nb 4d": 56, "Ru 4d": 36, "Cr 3d": 3, "the rest": 6}, "states_at_the_fermi_level_per_eV_per_atom_of_its_element": {"Nb 4d": 1.14, "Cr 3d": 0.37, "Ru 4d": 0.88}}, "structure": {"cell": {"a": 4.437, "b": 13.393, "c": 6.285}, "sites": [["Nb", "4k", 0, 0, 0.2417], ["Nb", "8n", 0, 0.3395, 0.2461], ["Cr", "2b", 0.5, 0, 0], ["Ru", "2c", 0.5, 0, 0.5], ["Ru", "4i", 0, 0.1715, 0], ["Ru", "4j", 0, 0.1713, 0.5]], "relaxed_in": "r²SCAN", "starting_structure": "a calculated one from the Alexandria database"}, "ground_state": {"method": "r²SCAN", "program": "our DFT code", "energy_above_hull_meV_per_atom": 66, "magnetic_order": "none"}, "notes_on_the_results": {"notes": ["Within 1.5 eV of the Fermi level the density of states, per eV and atom and averaged over about 0.1 eV, is highest (1.74) at +0.65 eV. Within 1.5 eV of the Fermi level it is lowest (0.29) at −0.80 eV."]}, "run_times": {"this_property": ["Our DFT code, r²SCAN single point with density of states (12 atoms, 486 k-points, 2,816-point k-mesh for the density of states): 84 s on 16 vCPUs (Intel Xeon)."]}}